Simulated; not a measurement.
{"formula": "Ba2PdTaO6", "space_group": "Fm-3m", "property": "orbital make-up of the electronic states", "method": {"name": "r²SCAN, with Löwdin's projections of the states", "program": "our DFT code", "known_error": "In our tests on 61 crystals, our DFT code and VASP agreed within 0.05 eV on a centre and 1 point on a share nine times in ten, but another choice of orbitals often changes a share by 10 to 60% of itself, and typically moves a centre by 0.1 eV, or by 0.3 for an early metal's d and 0.7 for a metal's p."}, "notes": ["Our DFT code projects the states on free atoms' orbitals, made orthogonal by Löwdin's method, and our own script averages over energy, so counts and shares are approximate.", "A shell's centre is the mean energy of the middle 80% of its filled states, over all its element's atoms, and its marks are the means around their 10% and 90% points. Its count includes its share of the bonds, so a formally empty shell has one too.", "What a shell has below the lowest energy that is counted, as in the 2s bands of N, O and F, is left out, so its count can be short.", "Energies are from the Fermi level, and states are counted down to −12 eV, or −17 for Ba 5p. A shell may have gaps between its marks, so its centre is a mean and needn't be a level. Weight in a distant band can pull a mark far out, and the centre too.", "Densities of states are of both spins, and are converged to about 5%, except beside narrow peaks and in dips. Those at the Fermi level are averaged over about 0.1 eV, so beside a steep edge they take in its tail.", "The rest of the states lies in shells that aren't named, such as most elements' outer s, or in no orbital, as between the atoms. Most metals' empty p shells aren't projected on, so their neighbours' counts and shares take in part of that weight.", "The empty d shell of Ba is projected on for the shares, and not for the counts.", "The d shell of Ba is wide enough to take in part of the neighbours' states, so its weight at the Fermi level can be too high.", "These states are calculated without spin–orbit coupling, which would split Ba 5p and Ta 5d.", "The remaining notes are on the crystal's structure and ground state.", "Without a U, r²SCAN can turn an insulating oxide or halide with moments into a metal.", "r²SCAN can give a metal moments that are too large, or that the real one lacks, and can choose the wrong order."], "caution": "The crystal's structure or ground state is in some doubt; see the notes after the results.", "values": {"filled_shells": {"Ba 5p": {"electrons_per_atom": 5.9, "centre_eV": -11.78, "lower_mark_eV": -12.1, "upper_mark_eV": -10.4}, "Pd 4d": {"electrons_per_atom": 8.1, "centre_eV": -3.83, "lower_mark_eV": -6.3, "upper_mark_eV": -1.2}, "Ta 5d": {"electrons_per_atom": 2.4, "centre_eV": -4.89, "lower_mark_eV": -6.6, "upper_mark_eV": -3.1}, "O 2p": {"electrons_per_atom": 5.1, "centre_eV": -3.54, "lower_mark_eV": -6.0, "upper_mark_eV": -1.7}}, "states_at_the_fermi_level_per_eV_per_atom": 0.13, "mean_states_per_eV_per_atom_in_ranges_from_the_fermi_level": {"−1.5 to 0 eV": 0.23, "−0.3 to 0 eV": 0.13, "0 to 0.3 eV": 0.16, "0 to 1.5 eV": 0.19}, "shares_at_the_fermi_level_percent": {"O 2p": 46, "Pd 4d": 42, "Ta 5d": 3, "the rest": 8}, "states_at_the_fermi_level_per_eV_per_atom_of_its_element": {"Ba 5d": 0.002, "Pd 4d": 0.53, "Ta 5d": 0.044, "O 2p": 0.096}}, "structure": {"cell": {"a": 8.193}, "sites": [["Ba", "8c", 0.25, 0.25, 0.25], ["Pd", "4a", 0, 0, 0], ["Ta", "4b", 0.5, 0.5, 0.5], ["O", "24e", 0.258, 0, 0]], "relaxed_in": "r²SCAN", "starting_structure": "a calculated one from the Alexandria database"}, "ground_state": {"method": "r²SCAN", "program": "our DFT code", "energy_above_hull_meV_per_atom": 46, "magnetic_order": "antiferromagnetic", "kind_of_order_is_decided_in_this_method": false}, "notes_on_the_results": {"notes": ["Within 1.5 eV of the Fermi level the density of states, per eV and atom and averaged over about 0.1 eV, is highest (0.76) at −1.40 eV. Within 1.5 eV of the Fermi level it is lowest (0.007) at −0.95 eV.", "The remaining notes are on the crystal's structure and ground state.", "The magnetic order is undecided, since the lowest states are too close to rank with confidence.", "The Pd ions lie on a symmetry axis and, by a rough count from the net moment, may have their d level partly filled, and no run started from a Jahn–Teller distortion that alternates from ion to ion. So r²SCAN could have missed a gap that needs such a distortion, or an order of the orbitals or charges."]}, "run_times": {"this_property": ["Our DFT code, r²SCAN single point with density of states, 2 runs (20 atoms, 180 k-points, 1,152-point k-mesh for the density of states, spin-polarised): 58 to 75 s each on 16 vCPUs (AMD EPYC).", "Of these, the runs added for the analysis of the shells (methods run: r²SCAN) used 20 vCPU-minutes.", "Of these, the runs added for the analysis of the Fermi level (methods run: r²SCAN) used 15 vCPU-minutes.", "A calculation may also rest on runs that weren't added for it."]}}